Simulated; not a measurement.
{"formula": "Ta4BS5", "space_group": "C2/m", "property": "Bader charges", "method": {"name": "r²SCAN, with Bader's analysis of the density", "program": "our DFT code", "known_error": "In our tests on over 100 crystals, our DFT code's and VASP's mean charges of an element differed by 0.01 e in the median, and by about 0.3 e at most, in perchlorates, where our DFT code's match a calculation with all the electrons."}, "notes": ["Sites are numbered by element in the order of the structure's list, and are given only where an element's atoms differ by 0.05 e or more.", "A Bader charge is not an oxidation state: in a salt it's usually smaller, and in an alloy it also counts how the atoms share the space.", "Our own script averages the atoms' charges, and gives any maximum of the density on a bond between two like atoms of a non-metal or metalloid to those atoms.", "Electrons between the atoms, as in an electride, count as an atom's unless the density has a maximum there.", "The values leave out spin–orbit coupling."], "values": {"mean_charges_e": {"Ta": 1.77, "B": -1.9, "S": -1.03}, "charges_of_unlike_sites_e": {"Ta1": 1.8, "Ta2": 1.73, "S1": -1.12, "S2": -1.07, "S3": -0.96}, "mean_basin_volumes_Å3": {"Ta": 12.5, "B": 12.0, "S": 22.7}}, "structure": {"cell": {"a": 15.341, "b": 3.386, "c": 6.941, "beta": 103.11}, "sites": [["Ta", "4i", 0.1438, 0, 0.0763], ["Ta", "4i", 0.499, 0, 0.2156], ["B", "2a", 0, 0, 0], ["S", "2c", 0, 0, 0.5], ["S", "4i", 0.3289, 0, 0.1643], ["S", "4i", 0.3371, 0, 0.6639]], "relaxed_in": "r²SCAN", "starting_structure": "a calculated one from the Alexandria database"}, "ground_state": {"method": "r²SCAN", "program": "our DFT code", "energy_above_hull_meV_per_atom": 18, "magnetic_order": "none"}, "run_times": {"this_property": ["Our DFT code, r²SCAN single point with Bader charges (10 atoms, 525 k-points): 16 s on 16 vCPUs (AMD EPYC)."]}}